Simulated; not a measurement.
{"formula": "LiFe(AsO4)(CO3)", "space_group": "P1", "property": "effective masses", "method": {"name": "r²SCAN+U without spin–orbit coupling or phonons, as the bare bands' conductivity masses, averaged over each edge's carriers at 300 K", "program": "The DFT code and BoltzTraP2 26.3.1"}, "notes": ["A carrier's mass is the harmonic mean over directions.", "The distance to the next band is the least at one k-point, among the states within 0.1 eV of the edge.", "The moments are held in their order, which a real crystal may have lost at 300 K. Another order, even of nearly the same energy, can halve or double a heavy mass.", "Values are capped at 50 mₑ. A heavier mass is only rough, and the interpolation's noise can make it far too light.", "These masses can depend strongly on the U, and with the same U two codes differed by a quarter in one of our tests. Real carriers in such a crystal may hop as small polarons, which are left out.", "The remaining notes are on the crystal's structure and ground state.", "In our tests on oxides, the gap in r²SCAN with a U missed measured ones by 0.5 eV on average, and was about as often too wide as too narrow.", "r²SCAN+U can choose the wrong magnetic order, or give one to a crystal that really has none."], "caution": "Some of these results are doubtful; see the notes after them.", "structure": {"cell": {"a": 5.114, "b": 6.465, "c": 8.585, "alpha": 95.74, "beta": 94.38, "gamma": 94.13}, "sites": [["Li", "1a", 0, 0, 0], ["Li", "1a", 0.3749, 0.5686, 0.4681], ["Fe", "1a", 0.4495, 0.7658, 0.8719], ["Fe", "1a", 0.8224, 0.2491, 0.5522], ["C", "1a", 0.3972, 0.7657, 0.1583], ["C", "1a", 0.9303, 0.265, 0.283], ["As", "1a", 0.3492, 0.2568, 0.7874], ["As", "1a", 0.9137, 0.7704, 0.6377], ["O", "1a", 0.0295, 0.304, 0.7414], ["O", "1a", 0.0989, 0.3295, 0.4018], ["O", "1a", 0.1972, 0.7458, 0.0552], ["O", "1a", 0.231, 0.7086, 0.6739], ["O", "1a", 0.3352, 0.0592, 0.9012], ["O", "1a", 0.3782, 0.7428, 0.2984], ["O", "1a", 0.4889, 0.1804, 0.6213], ["O", "1a", 0.5039, 0.4732, 0.8843], ["O", "1a", 0.6169, 0.8086, 0.1012], ["O", "1a", 0.6976, 0.2196, 0.3267], ["O", "1a", 0.7301, 0.5562, 0.5552], ["O", "1a", 0.7914, 0.852, 0.8114], ["O", "1a", 0.9125, 0.957, 0.5177], ["O", "1a", 0.9828, 0.2435, 0.1451]], "relaxed_in": "r²SCAN+U (U = 2.5 eV on Fe)", "starting_structure": "a calculated one from the Alexandria database"}, "values": {"electron_mass_mₑ": 41, "electron_masses_by_direction_mₑ": {"along a": 14, "at 14° from [01−1]": "over 50", "at 7° from [011]": "over 50"}, "electron_density_of_states_mass_mₑ": 15, "effective_density_of_conduction_states_at_300_K_per_cm3": 1.4e+21, "distance_to_the_next_conduction_band_of_its_spin_eV": 0.23, "hole_mass_mₑ": 27, "hole_masses_by_direction_mₑ": {"along b": 13, "at 5° from a": 30, "normal to the ab plane": "over 50"}, "hole_density_of_states_mass_mₑ": 12, "effective_density_of_valence_states_at_300_K_per_cm3": 1.1e+21, "distance_to_the_next_valence_band_of_its_spin_eV": 0.11}, "ground_state": {"method": "r²SCAN+U", "program": "dft", "energy_above_hull_meV_per_atom": 106, "magnetic_order": "antiferromagnetic"}, "notes_on_the_results": {"notes": ["Electrons: 13.9 mₑ along a, 3200 at 14° from [01−1] and 6400 at 7° from [011], with a harmonic mean of 41.4. Their density-of-states mass, with all bands and valleys, is 14.5 mₑ. At the edge's own wavevector, the next band of its spin lies 0.37 eV higher. Among the states within 0.1 eV of the edge, that vertical distance falls to about 0.23 eV.", "Holes: 13.4 mₑ along b, 30.0 at 5° from a and 690 normal to the ab plane, with a harmonic mean of 27.4. Their density-of-states mass, with all bands and valleys, is 12.2 mₑ. At the edge's own wavevector, the next band of its spin lies 0.15 eV lower. Among the states within 0.1 eV of the edge, that vertical distance falls to about 0.11 eV.", "The gap of these bands, 0.43 eV, is well under HSE06's, 1.43, but HSE06 can overstate the gaps of such compounds, so either may be the nearer.", "The real crystal may be a metal, without these band edges.", "The magnetic cell is twice as large as the crystal's primitive cell. That folds the bands, so the next band can be the same one, brought from another wavevector.", "The remaining notes are on the crystal's structure and ground state.", "The crystal's relaxation began in space group P2_1 with 22 atoms in the primitive cell, and didn't keep that symmetry."], "on_the_method": {"known_error": "We have no test on magnets or on bands as narrow as its electrons' and holes', whose masses depend strongly on the functional and the U, and whose real carriers often hop as small polarons."}}, "run_times": {"this_property": ["r²SCAN+U single point with band energies, 4 runs (44 atoms, 72 k-points, spin-polarised): from 3.6 min (bands at 50 k-points) to 18 min (bands at 320 k-points) on 16 vCPUs, summing to 32 min.", "BoltzTraP2, band interpolation and Boltzmann transport (44 atoms, 12 bands, 215 irreducible k-points): 5 s on 4 vCPUs (AMD EPYC).", "Together these used 8.6 vCPU-hours."]}}